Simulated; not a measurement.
{"material": "amorphous Hf₈₇Zr₁₃ oxynitride with 6% N", "nominal_atomic_percent": {"Hf": 29.57, "N": 3.96, "O": 62.05, "Zr": 4.42}, "how_its_cells_were_made": "The learned potential PET-MAD-S 1.6 cooled 6 melts of about 100 atoms (starting temperature 4200 to 4500 K) at 94 to 280 K/ps, with its pressure corrected to DFT's, to 45% of their starting temperature, and then to 300 K in a few ps. VASP, in r²SCAN+rVV10 without spin, then relaxed each glass's atoms and volume at 0 K. Springs kept the hot anions from pairing. So fast a quench leaves more disorder than a real glass has, and the composition may really crystallise or unmix.", "cells": 6, "density": {"method": "The volume that VASP's r²SCAN+rVV10 gave after the learned potential's quench.", "known_error": "It was 4% from the measured density (root mean square) in 45 oxide glasses and dense films.", "g_per_cm3": 8.92}, "thermal_conductivity": {"method": "Calculated by the harmonic theory of Allen and Feldman, in r²SCAN+rVV10 without spin, by our plane-wave PAW DFT code. That relaxed each cell's atoms again at its volume, to 0.003 eV/Å, and found its force constants by perturbation theory, at 500 eV and Γ. They were interpolated to 4×4×4 wavevectors, with the long-ranged forces of the Born charges. A mode's diffusivity sums its couplings to the others by the heat flux, and we gave that sum's delta function a Gaussian's standard deviation of 1.1 to 1.2 meV, which is four spacings of the lower half of the modes. The modes have Bose–Einstein statistics, and the structure is frozen at every temperature. Anharmonicity, the long free paths of sound waves, any electrons' heat and a film's interfaces are left out.", "known_error": "It usually reads low, and it failed its check on films. For about 55 bulk oxide glasses at room temperature, it gave a median 0.8 of the measured value, and 0.65 to 1.1 for eight in ten. About a quarter of those were measured as diffusivities, which we multiplied by our own heat capacities. For 19 oxide and nitride films the median was 0.8 too, but that range was 0.5 to 1.6, and it predicted the changes between one laboratory's films no better than assuming none. In–Zn and In–Ga–Zn oxides read 0.45 to 0.75, and no oxide of Hf or Zr could be checked. Other temperatures are nearly unchecked, and the cold values can be much lower still, as Si₃N₄'s was at 100 K.", "numerical_tests": "In tests on three to fourteen oxide cells each, other k-points, a higher cutoff or HSE06 moved the value at 300 K by under 2%. Twice the atoms moved Al₂O₃'s by 2%, and SiO₂'s by −1 ± 8%. VASP's force constants, with our own sum, agreed within 3% in two cells.", "cautions": ["Some of these results are doubtful; see the notes after them."], "at_300_k_w_per_m_k": 0.836, "its_standard_error_over_the_cells": 0.02, "by_cell_at_300_k_w_per_m_k": {"1": 0.826, "2": 0.872, "3": 0.841, "4": 0.852, "5": 0.871, "6": 0.756}, "thermal_diffusivity_at_300_k_mm2_per_s": 0.334, "by_temperature_w_per_m_k": {"100 K": 0.406, "150 K": 0.562, "200 K": 0.683, "250 K": 0.772, "300 K": 0.836, "400 K": 0.917, "500 K": 0.962, "600 K": 0.989}, "notes_on_the_results": {"cautions": ["In cell 1, the Bragg reflections are near or over our limit for a glass, so there may be some crystalline order."]}}, "minimum_thermal_conductivity": {"method": "Cahill and Pohl's formula, for comparison, with the speeds of sound from Voigt's averages of VASP's r²SCAN+rVV10 elastic constants. For those a learned potential proposed how the ions follow a strain.", "known_error": "For about 75 oxides and nitrides, the value at 300 K was a median 1.0 times the measured one, and 0.7 to 1.6 for eight in ten. Such cells' Young's moduli average about a fifth under the measured ones, so the speeds are probably a tenth low.", "longitudinal_and_transverse_speeds_km_per_s": [4.87, 2.51], "at_300_k_w_per_m_k": 0.92, "at_high_temperature_w_per_m_k": 1.0}, "thermodynamics": {"method": "Our harmonic sums over the same r²SCAN+rVV10 modes of our DFT code, at constant volume.", "known_error": "They weren't checked against measurements. They leave out anharmonicity, expansion, the glass transition and the configurational entropy.", "heat_capacity_j_per_g_k": {"100 K": 0.118, "150 K": 0.176, "200 K": 0.221, "250 K": 0.256, "300 K": 0.281, "400 K": 0.313, "500 K": 0.331, "600 K": 0.342}, "vibrational_entropy_at_300_k_j_per_k_and_mole_of_atoms": 20.2, "zero_point_energy_mev_per_atom": 67.7}, "vibrations": {"method": "Our sums over the same harmonic r²SCAN+rVV10 modes and Allen–Feldman diffusivities of our DFT code, with the cells pooled. A participation ratio is 1 where all atoms share a mode's energy equally.", "known_error": "They weren't checked against measurements. In four cells of various glasses, VASP's wavenumbers agreed within about 5 cm⁻¹ (root mean square). So small a cell describes the lowest band poorly, and overstates a localised mode's participation ratio.", "columns": ["per cent of the modes", "their mean diffusivity in mm²/s", "per cent of the conductivity at 300 K", "their mean participation ratio at Γ", "per cent of the infrared intensity at Γ, by the Born charges of every cell"], "by_wavenumber_per_cm": {"0 to 50": [1.7, 0.82, 5.7, 0.16, 0.1], "50 to 100": [8.1, 0.457, 14.5, 0.24, 0.7], "100 to 150": [10.4, 0.389, 15.5, 0.25, 1.3], "150 to 200": [8.9, 0.342, 11.4, 0.31, 2.8], "200 to 250": [8.2, 0.25, 7.4, 0.33, 5.8], "250 to 300": [6.8, 0.247, 5.8, 0.31, 10.2], "300 to 350": [6.5, 0.285, 6.0, 0.33, 16.3], "350 to 400": [6.5, 0.321, 6.3, 0.33, 15.0], "400 to 450": [7.0, 0.323, 6.4, 0.34, 14.3], "450 to 500": [7.2, 0.314, 5.9, 0.33, 9.4], "500 to 550": [6.7, 0.299, 4.8, 0.31, 8.2], "550 to 600": [6.0, 0.285, 3.7, 0.29, 6.1], "600 to 650": [4.2, 0.274, 2.3, 0.27, 3.9], "650 to 700": [3.2, 0.297, 1.7, 0.28, 1.9], "700 to 750": [3.7, 0.279, 1.6, 0.24, 1.6], "750 to 800": [3.2, 0.176, 0.8, 0.16, 1.5], "800 to 850": [1.1, 0.062, 0.1, 0.06, 0.6], "850 to 900": [0.3, 0.022, 0.0, 0.03, 0.3]}}, "dielectric_response": {"method": "Perturbation theory in r²SCAN+rVV10 by our DFT code, on a shifted 2×2×2 mesh, with the ions' part from the harmonic modes at Γ. One soft mode can dominate that part in a cell, so these are medians over every cell.", "known_error": "These weren't themselves checked against measurements. In 356 oxide cells both constants were a median 2% above those of a method in VASP, whose static constant erred by about 25% against measured oxides. That one was 1.6 to 1.8 times too high for five of nine films with much La or Zr, and only 0.4 to 0.6 of the four highest measured constants, those of Nb₂O₅, SrTa₂O₆, LaLuO₃ and a bismuth borate.", "electronic_dielectric_constant": 4.57, "static_dielectric_constant": 21.5, "mean_born_charges_e": {"Hf": 4.98, "N": -3.08, "O": -2.55, "Zr": 5.14}}, "notes_on_the_results": {"remarks": ["1 of the 6 melts showed Bragg peaks at first, and ended amorphous only when cooled again, faster."]}, "run_times": ["r²SCAN+rVV10 relaxation, perturbation theory with a field and Allen–Feldman sums in our DFT code, 6 runs (100 to 103 atoms): 632 to 967 s each on 16 vCPUs (AMD EPYC)."]}